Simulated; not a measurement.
{"property": "capture of carriers at a defect's level", "host": "4H-SiC", "formula": "SiC", "space_group": "P6_3mc", "defect": "B on a site of Si next to an interstitial C", "symbol": "B_Si–C_i", "level": "(+1/0)", "lies_on": "the quasi-cubic site of Si", "series": ["Capture at the levels of B_Si–C_i in 4H-SiC", "Capture at the (+1/0) level of B_Si in 4H-SiC, alone and with a neighbouring defect", "Capture at the (+1/0) level of C_i in 4H-SiC, alone and with a neighbouring defect"], "method": "Every value is calculated by DFT, and not measured, in our plane-wave PAW DFT code. Each is under its method's name: the screened hybrid HSE06; DD-r²SCAN, which is r²SCAN with a share of 1/ε∞ = 0.151 of unscreened exact exchange; the middle-range hybrid HISS; or plain r²SCAN, whose gap is too narrow. The cell has 160 sites, on r²SCAN's lattice, with a shifted 2×2×2 k-mesh and smooth cutoffs centred on 390 eV (HSE06, DD-r²SCAN, HISS and r²SCAN). Each charge's start came from a search of many sites, shapes and spins in r²SCAN and HSE06, on an earlier build. HSE06 relaxed those starts. To find two states that a downhill path joins, one charge's structure is then given the other charge and relaxed. Each method relaxed both states at those spins, and followed each along the line through the minima, with closed shells kept unpolarised. Lower electronic states were searched for at both minima's structures, and not at the other points. The points take a looser SCF tolerance than the default, which moved a test's energy by under 0.2 meV. Where the carrier leaves its orbital on the defect, the difference of the two curves is extended as a straight line. Levels have Kumagai and Oba's correction (Phys. Rev. B 89, 195205), and count from that method's own band edges. The ions beyond the cell are added, as a second vibration that a point charge displaces, to the relaxation energies, Huang–Rhys factors, light, barriers and cross-sections. Cross-sections follow Alkauskas, Yan and Van de Walle (Phys. Rev. B 90, 075202), on each method's anharmonic curves. All take HSE06's electron–phonon coupling with the bands within 26 meV of the edge, uncorrected for the cell's charge, and a point charge's Sommerfeld factor at HSE06's harmonic mean mass. That analysis is by our own code. There is no spin–orbit coupling, dispersion term, vibrational entropy or narrowing of the gap by vibrations.", "lab_check": {"result": "This kind missed most of the marks that were set before it was compared with measurements. Only its levels passed. The figures are HSE06's, mostly for Si, Ge and GaN, and no gate oxide or silicon nitride was checked.", "levels": "Passed in HSE06 and DD-r²SCAN, and missed in the other two. 55 of 57 were found, and missed by 0.13 eV on average (10% of the gap), and by up to 0.67. DD-r²SCAN's missed by 0.13, HISS's by 0.18 and r²SCAN's by 0.28. Differences within a host missed by 0.14 eV, which is 90% of their mean size, though those over 0.2 eV had the right sign in 93% of pairs. The only three in oxides (Ga₂O₃ and ZnO) were all about 0.4 eV too shallow (34 to 71% of their depth). HSE06's gaps of GaN and AlN are 8% too narrow, and the other hybrids' 5 to 16% too wide. Oxides' gaps may be further off.", "relaxation_energies": "Missed. 20 were too large by 0.17 eV on average (53% of the measured mean), as an offset and not a factor, and the other hybrids' were larger still. In GaN about 0.07 eV of that comes from how the measured ones are defined. Changes within a host were good to 28%, and those over 0.1 eV had the right sign in 96% of pairs. Ten phonon energies were 37% too low, largely as they leave out the ions beyond the cell.", "light": "Missed. All 16 energies were too low, by 0.45 eV on average (17%; DD-r²SCAN's missed by 12% and HISS's by 11%) and by up to 1.3 in ZnO, though changes over 0.2 eV within a host all had the right sign. Ten widths in GaN were within 11% on average, but their order was unreliable.", "cross_sections": "Missed badly. 30 of 44 got a value. The 16 that release under three times their relaxation energy were off by a median factor of 10, and by up to 10⁵. The other 14 were off by a median factor of about 6,000, and by up to 10¹⁰ or more, nearly all too low, as were all 7 at attractive centres.", "barriers": "Missed. The cross-sections' own had a value for only 11, which missed by 0.02 eV on average, or as much as their size. Of the 16 classical barriers on the curves, 8 were under 0.1 eV, and the rest were 0.12 to 2.3 eV. So a high barrier or a small cross-section here doesn't show that the real capture is slow."}, "known_error": "A random sample, of 69 levels of 25 defects, was repeated in HSE06 in a cell about twice as large, at one k-point. In gaps over 2 eV the levels moved by 0.3% of the gap on average, the relaxation energies by 1.5% of their mean and the barriers by 5% of theirs. In narrower gaps those were 1.3%, 7% and 27%, the last mostly in a few cases. Cross-sections typically moved under twofold, but at worst by over 10⁵ (in Ge). By the later, fuller set of those repeats, about one in nine distances between the minima, and one in seven Huang–Rhys factors, moved by 10% or more. Searching 26 crossings in all coordinates changed their barriers by about 20% of their mean, and lowered 5 by over 0.1 eV. In a small cell, VASP's HSE06 repeated 172 sums of the two relaxation energies to 0.3% of their mean in the wider gaps, and to 0.5% in the narrower. In one more it ended in another electronic state, and was 55% higher. A barrier that rests on an extended curve is rough. Searching 61 defects again, with three times the random moves, found a lower state at 7 of their 183 stable charges (4%).", "definitions": "Q is the mass-weighted distance along the straight line from the higher charge's minimum (x = 0) to the lower's (x = 1). A charge's relaxation energy is its energy at the other's structure above its own minimum. Its phonon energy is from the cell's curvature along Q about that minimum, and its Huang–Rhys factor counts the phonons in its relaxation. A barrier on the curves is the least classical energy at which the two states meet, with the carrier at its band's edge. Tunnelling or a crossing off the line can make a real activation energy far lower, and a repulsive centre's field adds to it. Marcus's is (released − λ)²/4λ, for the mean relaxation energy λ, where the two are within twofold. A capture is inverted if it releases more than the final charge's relaxation energy. Light's energies are vertical ones, between the level and that band's edge. They're given where they lie in the gap and both charges keep the carrier on the defect, and don't show that it glows. A width is at half height, for a Gaussian. It takes one vibration along the line for all those in the cell, and so is narrower than they would give wherever soft and stiff ones both take part. A cross-section is for direct capture by many phonons alone, into one final structure, and is the coefficient over √(3kT/m), with the density-of-states mass. It leaves out capture through excited or hydrogen-like states, other vibrations, Auger capture and light, so a real one can be far larger. The carrier is taken to be in its band, though many oxides trap holes by themselves. A host's atom between the sites, with an empty site beside it, has sometimes just swung aside by about 1 Å, with its bonds whole. A small v is a vacancy.", "notes_with_values_in_HSE06_unless_they_name_another_method": ["Some of these results are doubtful; see the notes after them."], "band_gap_eV": {"HSE06": 3.14, "DD-r²SCAN": 3.5, "HISS": 3.68, "r²SCAN": 2.61}, "level_above_valence_band_eV": {"HSE06": 1.81, "DD-r²SCAN": 1.87, "HISS": 2.03, "r²SCAN": 1.41}, "distance_between_the_minima_u½Å": {"HSE06": 0.64, "DD-r²SCAN": 0.65, "HISS": 0.66, "r²SCAN": 0.63}, "longest_move_of_an_atom_Å": {"HSE06": 0.07, "DD-r²SCAN": 0.07, "HISS": 0.07, "r²SCAN": 0.07}, "part_of_each_relaxation_energy_from_ions_beyond_the_cell_eV": 0.09, "states": [{"charge": 1, "net_spin_μB": 0, "structure_in_HSE06": "One B lies 0.74 Å from a 4-fold site of Si, with 3 C at 1.46 to 1.57 Å. One C lies 0.72 Å from a 4-fold site of Si, with 1 B at 1.46 Å and 2 C at 1.46 to 1.47 Å. Those two atoms are 1.46 Å apart.", "relaxation_energy_eV": {"HSE06": 0.37, "DD-r²SCAN": 0.39, "HISS": 0.41, "r²SCAN": 0.35}, "phonon_energy_meV": {"HSE06": 76, "DD-r²SCAN": 77, "HISS": 79, "r²SCAN": 75}, "Huang_Rhys_factor": {"HSE06": 4.4, "DD-r²SCAN": 4.6, "HISS": 4.8, "r²SCAN": 4.3}}, {"charge": 0, "net_spin_μB": 1, "structure_in_HSE06": "One B lies 0.69 Å from a 4-fold site of Si, with 3 C at 1.46 to 1.58 Å. Those two atoms are 1.46 Å apart.", "relaxation_energy_eV": {"HSE06": 0.36, "DD-r²SCAN": 0.38, "HISS": 0.4, "r²SCAN": 0.35}, "phonon_energy_meV": {"HSE06": 75, "DD-r²SCAN": 76, "HISS": 78, "r²SCAN": 74}, "Huang_Rhys_factor": {"HSE06": 4.4, "DD-r²SCAN": 4.6, "HISS": 4.8, "r²SCAN": 4.2}}], "electron_capture": {"reaction": "B_Si–C_i(+1) + e⁻ → B_Si–C_i(0)", "centre": "attractive", "energy_released_eV": {"HSE06": 1.33, "DD-r²SCAN": 1.63, "HISS": 1.65, "r²SCAN": 1.2}, "Marcus's_barrier_eV": {"HSE06": 0.63, "DD-r²SCAN": 1.01, "HISS": 0.95, "r²SCAN": 0.51}, "emitted_light_eV": {"HSE06": 0.97, "DD-r²SCAN": 1.25, "HISS": 1.25, "r²SCAN": 0.85}, "its_width_at_0_K_eV": {"HSE06": 0.41, "DD-r²SCAN": 0.42, "HISS": 0.44, "r²SCAN": 0.4}, "absorbed_light_that_frees_the_carrier_eV": {"HSE06": 1.7, "DD-r²SCAN": 2.02, "HISS": 2.07, "r²SCAN": 1.55}, "doubts_on_the_cross_section": "In HSE06 the capture releases over three times its relaxation energy, where one vibration gives far too little, and other routes usually take over. An attractive centre often captures much faster through its hydrogen-like states.", "direct_multiphonon_cross_section_at_300_K_cm²": {"HSE06": 8.8e-18, "DD-r²SCAN": 1.7e-19, "HISS": 3.1e-19, "r²SCAN": 3.4e-17}, "its_range_among_the_hybrids_in_decades": 1.7, "in_HSE06": {"coupling_eV_per_u½Å": 0.056, "coupling_taken_at": "B_Si–C_i(0)", "Sommerfeld_factor_at_300_K": 9.5, "coefficient_at_300_K_cm³_per_s": 1.7e-10, "cross_section_cm²": {"150 K": 1.3e-17, "450 K": 1e-17}, "its_activation_energy_near_300_K_eV": 0.0}}, "hole_capture": {"reaction": "B_Si–C_i(0) + h⁺ → B_Si–C_i(+1)", "centre": "neutral", "energy_released_eV": {"HSE06": 1.81, "DD-r²SCAN": 1.87, "HISS": 2.03, "r²SCAN": 1.41}, "Marcus's_barrier_eV": {"HSE06": 1.42, "DD-r²SCAN": 1.45, "HISS": 1.61, "r²SCAN": 0.8}, "emitted_light_eV": {"HSE06": 1.44, "DD-r²SCAN": 1.49, "HISS": 1.62, "r²SCAN": 1.05}, "its_width_at_0_K_eV": {"HSE06": 0.42, "DD-r²SCAN": 0.43, "HISS": 0.45, "r²SCAN": 0.41}, "absorbed_light_that_frees_the_carrier_eV": {"HSE06": 2.17, "DD-r²SCAN": 2.25, "HISS": 2.43, "r²SCAN": 1.75}, "doubts_on_the_cross_section": "In HSE06 the capture releases over three times its relaxation energy, where one vibration gives far too little, and other routes usually take over. With the coupling at B_Si–C_i(0) instead, HSE06 gives 1.2e-22 cm².", "direct_multiphonon_cross_section_at_300_K_cm²": {"HSE06": "under 1e-24", "DD-r²SCAN": "under 1e-24", "HISS": "under 1e-24", "r²SCAN": 1.5e-22}, "in_HSE06": {"coupling_eV_per_u½Å": 0.0008, "coupling_taken_at": "B_Si–C_i(+1)", "Sommerfeld_factor_at_300_K": 1.0}}, "agreement_between_methods": {"the_level_lies": {"in the gap's upper half": "HSE06, DD-r²SCAN, HISS and r²SCAN"}, "the_lower_barrier_on_the_curves_is": {"the electron's": "HSE06, DD-r²SCAN, HISS and r²SCAN"}, "the_electron's_capture_is": {"inverted": "HSE06, DD-r²SCAN, HISS and r²SCAN"}, "the_hole's_capture_is": {"inverted": "HSE06, DD-r²SCAN, HISS and r²SCAN"}, "range_of_λ_among_the_hybrids_as_percent_of_its_mean": 11}, "atoms_in_HSE06": {"orbital_that_takes_the_carrier": "By Löwdin's projections at x = 0.5 and one k-point, which can make like atoms differ, it has 50% on C1 (mostly p), and 4% on the half of the atoms that is furthest from the defect.", "bonds_and_near_distances_that_change_most_Å_from_+1_to_0": ["C3–Si4 2.034 → 1.980", "C2–C1 1.462 → 1.514", "Si1–C2 1.904 → 1.857", "C3–C1 1.473 → 1.519", "Si2–C2 1.904 → 1.859", "C3–Si3 1.907 → 1.864"], "columns": "atom | place at x = 0, in Å from the defect's middle | move to x = 1, in Å | moments at x = 0 and 1, in μB | Bader charges likewise", "nearest_atoms": ["C1 | 0.52 -0.30 0.41 | 0.03 -0.03 0.04 | 0.00 0.42 | -0.68 -0.85", "B1 | -0.52 0.30 -0.41 | 0.03 -0.02 0.03 | 0.00 0.03 | 1.97 1.99", "C2 | 1.57 -0.90 -0.42 | 0.05 -0.03 -0.02 | 0.00 0.06 | -1.85 -2.03", "C3 | 0.18 -0.10 1.83 | -0.01 0.00 0.07 | 0.00 0.05 | -1.87 -2.05", "C4 | -1.61 -0.80 -0.69 | -0.01 0.01 -0.01 | 0.00 0.03 | -2.71 -2.75", "C5 | -0.11 1.79 -0.68 | -0.01 0.00 -0.01 | 0.00 0.03 | -2.70 -2.75", "Si1 | 1.58 -2.74 0.07 | 0.00 0.02 -0.02 | 0.00 0.04 | 2.87 2.87", "Si2 | 3.17 0.00 0.07 | -0.02 -0.01 -0.02 | 0.00 0.04 | 2.87 2.87", "Si3 | 0.06 -1.86 2.57 | -0.01 0.02 0.00 | 0.00 0.04 | 2.86 2.86", "Si4 | -1.50 0.86 2.45 | 0.02 -0.01 0.01 | 0.00 0.02 | 2.77 2.78"]}, "curves_in_HSE06": {"columns": "x | Q in u½Å | the cell's energy in eV above its own minimum, of B_Si–C_i(+1) | of B_Si–C_i(0). Brackets mark a point that the curve leaves out, as one charge's electrons are changing their state there or before it, and a dash one that wasn't obtained.", "points": ["-2.97 | -1.91 | 2.603 | (3.923)", "-2.19 | -1.40 | 1.403 | (2.689)", "-1.44 | -0.92 | 0.603 | 1.597", "-0.70 | -0.45 | 0.142 | 0.783", "0.00 | 0.00 | 0.000 | 0.273", "0.25 | 0.16 | 0.018 | 0.154", "0.50 | 0.32 | 0.071 | 0.068", "0.75 | 0.48 | 0.160 | 0.017", "1.00 | 0.64 | 0.283 | 0.000", "1.71 | 1.10 | 0.825 | 0.141", "2.47 | 1.59 | 1.699 | 0.601", "3.25 | 2.08 | 2.893 | 1.400", "4.06 | 2.60 | 4.459 | 2.599"]}, "host_crystal": {"primitive_cell_Å": ["3.0779 0.0000 0.0000", "-1.5390 2.6655 0.0000", "0.0000 0.0000 10.0772"], "supercell_matrix": [[0, 4, 0], [2, -1, -1], [-5, -2, 0]], "nearest_image_Å": 12.3, "means_over_directions_in_r²SCAN": {"optical_permittivity": 6.64, "static_permittivity": 10.0, "mean_longitudinal_optical_phonon_meV": 121}, "masses_of_one_band_and_valley_in_HSE06": {"electron": {"density_of_states": 0.35, "harmonic_mean": 0.34}, "hole": {"density_of_states": 1.6, "harmonic_mean": 0.68}}}, "notes_on_the_results": {"notes_with_values_in_HSE06_unless_they_name_another_method": ["When the lowest B_Si–C_i(0) was given a hole, it relaxed to a state 0.07 eV above the lowest B_Si–C_i(+1), which lies on the quasi-cubic site of Si."]}, "run_times": ["HSE06 relaxation and search for lower electronic states in our DFT code, 4 runs (161 atoms): 25 to 27 s each on one H100.", "HSE06 in our DFT code: both charges' relaxations, the points of both curves, and the searches for lower electronic states (161 atoms): 183 s on one H100.", "HSE06 relaxation of the perfect supercell, and band edges in the primitive cell, in our DFT code (160 atoms): 12 s on one H200.", "HSE06 electron–phonon couplings with the band edges in our DFT code (161 atoms): 99 s on one H100.", "DD-r²SCAN in our DFT code: both charges' relaxations, the points of both curves, and the searches for lower electronic states (161 atoms): 231 s on one H100.", "DD-r²SCAN relaxation of the perfect supercell, and band edges in the primitive cell, in our DFT code (160 atoms): 15 s on one H100.", "HISS in our DFT code: both charges' relaxations, the points of both curves, and the searches for lower electronic states (161 atoms): 265 s on one H100.", "HISS relaxation of the perfect supercell, and band edges in the primitive cell, in our DFT code (160 atoms): 33 s on one H200.", "r²SCAN in our DFT code: both charges' relaxations, the points of both curves, and the searches for lower electronic states (161 atoms): 815 s on 32 vCPUs (AMD EPYC 9755).", "r²SCAN relaxation of the perfect supercell, and band edges in the primitive cell, in our DFT code (160 atoms): 17 s on 32 vCPUs (AMD EPYC)."]}